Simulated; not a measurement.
{"formula": "ZrTiTe4", "space_group": "C2/m", "property": "one free layer's structure and bands, and the energy to peel it off the crystal", "method": {"name": "r²SCAN+rVV10", "program": "dft", "known_error": "In our tests its exfoliation energies lay within the wide scatter of measurements for three crystals and 35% under the one measurement for a fourth, and of gapless layers only graphene has been compared, whose work function it put 0.3 eV too low."}, "notes": ["The layer's values leave out spin–orbit coupling.", "The shortest contact between the crystal's layers is Te–Te.", "The layer was relaxed with about 14 Å of vacuum between its images, keeping its symmetry, and wasn't tested for distortions or unstable vibrations. Its cell is converged to about 0.3% by its stress, with any steps made between relaxations in fixed cells.", "The space group and the ground state are the bulk crystal's, as are the sizes of the errors in the later notes, though their warnings about the method hold for the layer too."], "caution": "Some of these results are doubtful; see the notes after them.", "structure": {"free_layer": {"layer_group_in_its_standard_setting": "p2/m11", "cell": {"a": 3.877, "b": 6.751, "gamma": 90.0}, "columns": ["element", "x", "y", "height_Å"], "atoms": [["Zr", 0.0, 0.0, 0.0], ["Ti", 0.5, 0.5, 0.0], ["Te", 0.5, 0.822, -1.767], ["Te", 0.0, 0.3435, -1.71], ["Te", 0.0, 0.6565, 1.71], ["Te", 0.5, 0.178, 1.767]], "relaxed_in": "r²SCAN+rVV10"}, "bulk_crystal": {"cell": {"a": 14.926, "b": 3.884, "c": 6.754, "beta": 116.72}, "sites": [["Zr", "2a", 0, 0, 0], ["Ti", "2d", 0, 0.5, 0.5], ["Te", "4i", 0.1282, 0, 0.7842], ["Te", "4i", 0.3683, 0, 0.6917]], "relaxed_in": "r²SCAN+rVV10", "starting_structure": "a calculated one from the Alexandria database"}}, "values": {"exfoliation_energy_meV_per_Å2": 21.9, "exfoliation_energy_meV_per_atom": 96, "exfoliation_energy_from_a_better_stacking_meV_per_Å2": 22.1, "layer_band_gap_eV": 0.0, "layer_states_at_fermi_level_per_eV_per_atom": 0.35, "layer_work_function_eV": 4.98, "layer_magnetic_order": "none", "layer_thickness_between_outermost_nuclei_Å": 3.53, "layer_strain_when_freed_percent": {"least": -0.2, "greatest": 0.0}, "layer_spacing_in_the_crystal_Å": 6.67, "shortest_contact_between_layers_Å": 3.84}, "ground_state": {"method": "r²SCAN+rVV10", "program": "dft", "energy_above_hull_meV_per_atom": 15, "magnetic_order": "none"}, "notes_on_the_results": {"notes": ["By an estimate from runs of rigid layers, the crystal would gain 0.2 meV/Å² by sliding its layers to another stacking."]}, "run_times": {"this_property": ["r²SCAN+rVV10 single point, 11 runs (6 atoms): from 19 s to 27 s (both of those: 1,120 k-points) on 16 vCPUs (AMD EPYC), summing to 4.2 min.", "r²SCAN+rVV10 single point, 2 runs (6 atoms, 112 k-points, cell with vacuum): 19 to 23 s each on 4 vCPUs (AMD EPYC).", "r²SCAN+rVV10 relaxation in a fixed cell, 4 runs (6 atoms, 112 k-points, cell with vacuum, 4 steps): 11 to 14 s each on 16 vCPUs (AMD EPYC), summing to 49 s.", "r²SCAN+rVV10 single point with band energies (6 atoms, 112 k-points, bands at 150 k-points, cell with vacuum): 14 s on 16 vCPUs (AMD EPYC).", "Together these used 87 vCPU-minutes."]}}